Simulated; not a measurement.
{"formula": "K3Dy2TmSe6", "space_group": "C2/m", "property": "band gap", "method": {"name": "HSE06, without phonons or spin–orbit coupling", "program": "our DFT code", "known_error": "In our tests on six semiconductors with 4f electrons in the core, HSE06's gap was narrower than the measured one, mostly an edge of absorption, by 0.35 eV on average and by up to 0.6."}, "notes": ["HSE06's band edges were sought on its k-mesh, at points where the ground state's bands lie at or near their edges, and where its own levels pointed to a narrower gap. So a place that symmetry doesn't fix is usually taken from those bands, and is only rough.", "Real 4f levels can lie within the gap, and absorb light below it.", "Coordinates of k are in the reciprocal axes of the conventional cell.", "The remaining notes are on the crystal's structure and ground state.", "Dy and Tm are calculated as trivalent, with their 4f electrons held in the core, so those moments and levels are left out. Their PAW files are pslibrary's, regenerated with an added f projector that was set by agreement with VASP.", "Tm's empty 4f level may really lie below the conduction band, and narrow the gap."], "values": {"band_gap_eV": 2.72, "gap_type": "indirect", "valence_top_at": "Γ", "conduction_bottom_at": "zone-boundary point k = (0.5, 0.5, −0.5)", "least_direct_gap_eV": 3.28, "least_direct_gap_at": "near k = (0, 0.85, 0)"}, "structure": {"cell": {"a": 7.184, "b": 12.444, "c": 7.92, "beta": 107.6}, "sites": [["K", "2a", 0, 0, 0], ["K", "4g", 0, 0.3326, 0], ["Dy", "4h", 0, 0.1666, 0.5], ["Tm", "2d", 0, 0.5, 0.5], ["Se", "4i", 0.2388, 0, 0.7068], ["Se", "8j", 0.2339, 0.3349, 0.7065]], "relaxed_in": "r²SCAN+rVV10", "starting_structure": "a calculated one from the Alexandria database"}, "ground_state": {"method": "r²SCAN+rVV10", "program": "our DFT code", "energy_above_hull_meV_per_atom": 0, "band_gap_eV": 2.25, "magnetic_order_without_4f_moments": "none"}, "run_times": {"this_property": ["Our DFT code, HSE06 single point with band energies (12 atoms, 30 k-points, bands at 6 k-points): 6.3 min on 16 vCPUs (Intel Xeon)."]}}